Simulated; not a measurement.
{"formula": "GdAgS2", "space_group": "P4_12_12", "property": "effective masses", "method": {"name": "r²SCAN without spin–orbit coupling or phonons, as the bare bands' conductivity masses, averaged over each edge's carriers at 300 K", "program": "The DFT code and BoltzTraP2 26.3.1"}, "notes": ["A carrier's mass is the harmonic mean over directions.", "The distance to the next band is the least at one k-point, among the states within 0.1 eV of the edge.", "Spin–orbit coupling on its heavy atoms can change the masses markedly.", "The moments are held in their order, which a real crystal may have lost at 300 K. Another order, even of nearly the same energy, can halve or double a heavy mass.", "Coordinates of k are in the reciprocal axes of the conventional cell.", "The remaining notes are on the crystal's structure and ground state.", "The gap in r²SCAN is typically 20 to 30% too narrow, by our tests.", "r²SCAN can choose the wrong magnetic order, or give one to a crystal that really has none."], "caution": "Some of these results are doubtful; see the notes after them.", "structure": {"cell": {"a": 7.705, "c": 12.563}, "sites": [["Ag", "8b", 0.0188, 0.2614, 0.1891], ["Gd", "8b", 0.0012, 0.2502, 0.6275], ["S", "8b", 0.0227, 0.2275, 0.8489], ["S", "8b", 0.0287, 0.2782, 0.4065]], "relaxed_in": "r²SCAN", "starting_structure": "a calculated one from the Open Quantum Materials Database"}, "values": {"electron_mass_mₑ": 13, "electron_masses_by_direction_mₑ": {"in the ab plane": 16, "along c": 8.9}, "electron_density_of_states_mass_mₑ": 7.2, "effective_density_of_conduction_states_at_300_K_per_cm3": 4.8e+20, "conduction_bottom_at": "Γ", "distance_to_the_next_conduction_band_of_its_spin_eV": 0.0, "hole_mass_mₑ": 1.4, "hole_masses_by_direction_mₑ": {"in the ab plane": 1.1, "along c": 2.7}, "hole_density_of_states_mass_mₑ": 2.4, "effective_density_of_valence_states_at_300_K_per_cm3": 9.5e+19, "valence_top_at": "near k = (0, 0, 0.33)", "distance_to_the_next_valence_band_of_its_spin_eV": 0.0}, "ground_state": {"method": "r²SCAN", "program": "dft", "energy_above_hull_meV_per_atom": 0, "magnetic_order": "antiferromagnetic"}, "notes_on_the_results": {"notes": ["The remaining notes are on the crystal's structure and ground state.", "The crystal's relaxation began in space group P2_12_12_1 with 32 atoms in the primitive cell, and ended within 0.03 Å of the higher symmetry of space group P4_12_12.", "Only estimates put some other structures of this formula higher, so one may still be lower. They rest on stored DFT results in the DFT code's r²SCAN+rVV10, shifted by a fit to the scale of the DFT code's r²SCAN. Only the shift depends on structures that a learned potential relaxed."], "on_the_method": {"known_error": "We have no test on magnets or on bands as narrow as its electrons', whose masses depend strongly on the functional, and whose real carriers often hop as small polarons."}}, "run_times": {"this_property": ["r²SCAN single point with band energies, 13 runs (32 atoms, 75 k-points, spin-polarised): from 97 s (bands at 1 k-point) to 4.8 min (bands at 126 k-points) on 16 vCPUs (AMD EPYC), summing to 47 min.", "BoltzTraP2, band interpolation and Boltzmann transport (32 atoms, 68 bands, 493 irreducible k-points): 26 s on 4 vCPUs (AMD EPYC).", "Together these used 13 vCPU-hours."]}}